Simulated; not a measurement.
{"formula": "FeAgSn4", "space_group": "I4/mcm", "property": "electric field gradients and quadrupole couplings", "method": {"name": "r²SCAN", "program": "dft", "known_error": "In our tests on 74 crystals, none a known magnet or with a U, 83 quadrupole couplings lay typically 10% from the measured ones, but small ones can be far off, and in four salts with nearly degenerate d orbitals Fe's Mössbauer splittings were mostly 1.6 to 3 times too large."}, "notes": ["The gradients are for atoms at rest. Vzz is the tensor's principal value of largest size.", "Spin–orbit coupling is left out, which can move the gradients at and beside Sn. In our tests it moved some heavy elements' by next to nothing, and Bi's in Bi₂Se₃ by over half.", "The gradients are those of the magnetic state, whose order, uneven filling of the orbitals or slight distortion can give a site a gradient or an asymmetry that the structure's symmetry forbids. Where it makes a site's atoms differ, the largest is given.", "The remaining notes are on the crystal's structure and ground state.", "r²SCAN puts the magnetic metals Cr, Fe and Co too low in energy beside many of their compounds, so one that has been made can seem unstable, most of all where that element is among its competing phases. r²SCAN puts grey tin, the reference for Sn, about 0.1 eV per atom too far below white tin, the metal (against the real difference in Mehl et al., arXiv:2010.07168). So a metal's formation energy can be about 0.1 eV too high for each Sn atom, as our fit to measured intermetallics also finds, with a wide scatter. That changes its energy above the hull only where elemental Sn is a competing phase.", "r²SCAN can give a metal moments that are too large, or that the real one lacks, and can choose the wrong order."], "caution": "Some of these results are doubtful; see the notes after them.", "values": {"sites": {"Fe": {"Vzz_1e21_V_per_m2": 4.34, "asymmetry": 0.0}, "Ag": {"Vzz_1e21_V_per_m2": -4.65, "asymmetry": 0.0, "Vzz_axis": "along c (towards a neighbouring Fe)"}, "Sn": {"Vzz_1e21_V_per_m2": 8.85, "asymmetry": 0.6}}}, "structure": {"cell": {"a": 6.677, "c": 11.676}, "sites": [["Fe", "4a", 0, 0, 0.25], ["Ag", "4c", 0, 0, 0], ["Sn", "16l", 0.1587, 0.6587, 0.1398]], "relaxed_in": "r²SCAN", "starting_structure": "a calculated one from the Alexandria database"}, "ground_state": {"method": "r²SCAN", "program": "dft", "energy_above_hull_meV_per_atom": 176, "magnetic_order": "antiferromagnetic"}, "notes_on_the_results": {"notes": ["By Löwdin's projections, Ag's d orbitals hold 9.79 electrons, and dxy + dx²−y² − (dxz + dyz)/2 − dz² is +0.01, with z along the axis of Vzz. These counts move charge from anions to cations, so they compare only between sites with like neighbours, and to about 0.03 electron. A positive imbalance makes Vzz more positive, but uneven p orbitals, which aren't counted, often outweigh it.", "At Fe and Sn, a coarser mesh of k-points may change the gradient by up to a quarter, or by 0.04 × 10²¹ V/m² where it is small."]}, "run_times": {"this_property": ["r²SCAN single point with electric field gradients, 2 runs (24 atoms, spin-polarised): 35 s (192 k-points) and 1.7 min (384 k-points) on 16 vCPUs.", "r²SCAN single point (24 atoms, 192 k-points, spin-polarised): 81 s on 16 vCPUs (Intel Xeon).", "Together these used 58 vCPU-minutes."]}}